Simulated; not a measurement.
{"formula": "Li3SmTb2Te6", "space_group": "C2/m", "property": "relaxed structure and formation energy", "method": {"name": "r²SCAN+rVV10", "program": "our DFT code"}, "notes": ["A learned potential took the relaxation's first steps, and DFT finished it. No distortion of lower symmetry was looked for, except any that an order of spins or orbitals brings, so the crystal may be unstable against one.", "The values with spin–orbit coupling rest on a further run, with no atom moved. All the others leave it out. In our tests on six compounds, our DFT code and VASP differed by 0.01 eV per atom on average in the coupling's effect on the formation energy.", "The hull is built from a list of measured and predicted phases of these elements, in the same method. Most of those were relaxed by a learned potential and then loosely by DFT, which in a few left the potential's cell as it was.", "A label such as Li1 counts that element's sites, in the structure's order.", "The formation energy is relative to bcc Li, rhombohedral Sm, hcp Tb (taken without spin, though weak 5d moments would lower that metal by about 20 meV per atom in r²SCAN with 4f frozen) and trigonal Te.", "Our list of phases has no other structure of this formula, so none was compared.", "Sm and Tb are calculated as trivalent, with their 4f electrons held in the core, so those moments and levels are left out. Their PAW files are pslibrary's, regenerated with an added f projector that was set by agreement with VASP.", "Holding 4f in the core leaves false steps in formation energy from one lanthanide to the next. The energy above the hull mostly cancels these steps. A frozen 4f shell overstates the lanthanides' contraction. In our r²SCAN tests against measured cells, insulators' volumes were typically 2% too large with Pr or Nd and 1 to 2% too small with Dy to Tm, against 0.5% too large with Y, La or Lu. Sm's empty 4f level may really lie below the conduction band, and narrow the gap.", "Without spin–orbit coupling, a narrow gap in r²SCAN+rVV10 of a compound of Sb, Te, Hg or Tl can be too wide as well as too narrow.", "With spin–orbit coupling a gap in r²SCAN+rVV10 is usually too narrow, so it needn't be nearer the real one than the gap without.", "Its values with spin–orbit coupling are our DFT code's without it, plus the changes that VASP finds in r²SCAN, since our DFT code can't add it with our PAW files that hold 4f electrons in the core."], "values": {"formation_energy_eV_per_atom": -1.53, "energy_above_hull_meV_per_atom": 0, "band_gap_eV": 1.13, "gap_is_direct": false, "least_direct_gap_eV": 1.8, "density_g_per_cm3": 6.03, "volume_Å3_per_atom": 28.78, "magnetic_order_without_4f_moments": "none", "formation_energy_with_spin_orbit_eV_per_atom": -1.516, "band_gap_with_spin_orbit_eV": 0.86, "least_direct_gap_with_spin_orbit_eV": 1.68, "dimensions_of_bonding": 3, "is_polar": false, "nearest_neighbours_Å": {"Li–Te": 3.01, "Tb–Te": 3.08, "Sm–Te": 3.12}, "neighbours": {"Li1": "6 Te (2 at 3.01 and 4 at 3.05 Å) [LiTe₆ octahedron]", "Li2": "6 Te (2 at 3.02, 2 at 3.04 and 2 at 3.05 Å) [LiTe₆ octahedron]", "Sm": "6 Te at 3.12 Å [SmTe₆ octahedron]", "Tb": "6 Te at 3.08 Å [TbTe₆ octahedron]", "Te1": "3 Li (1 at 3.01 and 2 at 3.04 Å), 2 Tb at 3.08 Å and 1 Sm at 3.12 Å", "Te2": "3 Li (1 at 3.02 and 2 at 3.05 Å), 2 Tb at 3.08 Å and 1 Sm at 3.12 Å"}, "lowest_mixture_of_other_formulas": [{"formula": "LiTbTe2", "space_group": "R-3m", "share_of_atoms": 0.667, "formation_energy_eV_per_atom": -1.53, "structure_is_by_analogy": true}, {"formula": "LiSmTe2", "space_group": "R-3m", "share_of_atoms": 0.333, "formation_energy_eV_per_atom": -1.532, "structure_is_by_analogy": true}], "energy_above_that_mixture_meV_per_atom": 0}, "structure": {"cell": {"a": 7.535, "b": 13.046, "c": 7.46, "beta": 109.64}, "sites": [["Li", "2a", 0, 0, 0], ["Li", "4g", 0, 0.3339, 0], ["Sm", "2d", 0, 0.5, 0.5], ["Tb", "4h", 0, 0.1667, 0.5], ["Te", "4i", 0.2486, 0, 0.7573], ["Te", "8j", 0.2459, 0.1685, 0.2432]], "relaxed_in": "r²SCAN+rVV10", "before_relaxation": {"source": "a calculated one from the Alexandria database", "space_group": "C2/m", "cell": {"a": 7.582, "b": 13.133, "c": 7.508, "beta": 109.67}, "sites": [["Li", "2a", 0, 0, 0], ["Li", "4g", 0, 0.3341, 0], ["Sm", "2d", 0, 0.5, 0.5], ["Tb", "4h", 0, 0.1667, 0.5], ["Te", "4i", 0.2487, 0, 0.7577], ["Te", "8j", 0.2457, 0.1686, 0.2428]]}}, "notes_on_the_results": {"notes": ["Through its 6 Te, each Li shares edges with 6 Li, 2 Sm and 4 Tb, and corners with 2 Sm and 4 Tb. Through its 6 Te, Sm shares edges with 6 Li and 6 Tb, and corners with 6 Li. Through its 6 Te, Tb shares edges with 6 Li, 3 Sm and 3 Tb, and corners with 6 Li.", "No moments survive from a start with parallel spins.", "The band gap is indirect, from Γ to the zone-boundary point k = (0, 1, 0). The least direct gap lies at a point near k = (0, 0.74, 0). Here k is in the reciprocal axes of the conventional cell.", "In VASP's r²SCAN, the gap with spin–orbit coupling is 0.89 eV, against 1.17 eV without it. Its band edges weren't searched for again with spin–orbit coupling, so its gap with that may be too wide."], "on_the_method": {"known_error": "On compounds with a large volume per atom in our tests, it missed measured formation enthalpies by 0.06 eV per atom and volumes by 1.7% on average. Its competing phases and elements may have used any of our builds. Put on one zero, their energies agreed within 0.13 meV per atom in nine of ten, but about one magnetic run in fifty ended in another state."}}, "run_times": {"relaxation_and_ground_state": ["The learned potential PET-OMat, first guess at the structure, which DFT may not use (12 atoms): 8 s on 4 vCPUs (AMD EPYC).", "Our DFT code, r²SCAN+rVV10 single point (12 atoms, 3×3×3 k-mesh, spin-polarised): 33 s on 4 vCPUs (Intel Xeon).", "Our DFT code, r²SCAN+rVV10 single point (12 atoms, 5×5×5 k-mesh): 9 s on 16 vCPUs (Intel Xeon).", "Our DFT code, r²SCAN+rVV10 relaxation (12 atoms, 3×3×3 k-mesh, 5 steps): 9 s on 16 vCPUs (Intel Xeon).", "Our DFT code, r²SCAN+rVV10 single point with band energies, 2 runs (12 atoms, 3×3×3 k-mesh): 6 s (bands at 28 k-points) and 11 s (bands at 77 k-points) on 16 vCPUs (Intel Xeon).", "Our DFT code, r²SCAN+rVV10 single point with band energies (12 atoms, 3×3×3 k-mesh, bands at 20 k-points): 8 s on 4 vCPUs (AMD EPYC)."]}}